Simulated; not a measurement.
{"formula": "RbAlF4", "space_group": "Pmmn", "property": "lattice thermal conductivity", "of": {"temperature_K": 600}, "method": {"name": "the phonons' Boltzmann equation with three-phonon, four-phonon and isotope scattering, and wave-like tunnelling between branches, on forces from r²SCAN", "program": "The DFT code, phono3py 4.13 and FourPhonon 1.3, with our own scripts for the force constants", "known_error": "In our tests near 300 K, some in PBEsol, crystals that were too anharmonic for this method or had imaginary modes came out at 0.3 to 4 times the measured value."}, "notes": ["An element's sites are numbered in the order in which the structure lists them.", "Wavevectors q are in the reciprocal axes of the conventional cell.", "The remaining notes are on the crystal's structure and ground state.", "The gap of a halide in r²SCAN is typically 25 to 35% too narrow, by our tests."], "caution": "Some of these results are doubtful; see the notes after them.", "values": {"conductivity_W_per_m_K": null}, "structure": {"origin_choice": 2, "cell": {"a": 7.226, "b": 7.237, "c": 6.257}, "sites": [["Rb", "2a", 0.25, 0.25, 0.4868], ["Rb", "2b", 0.25, 0.75, 0.4623], ["Al", "4c", 0, 0, 0], ["F", "4e", 0.25, 0.0404, 0.032], ["F", "4f", 0.5391, 0.25, -0.0232], ["F", "8g", 0.0239, -0.0125, 0.7205]], "relaxed_in": "r²SCAN", "starting_structure": "a measured one from the Crystallography Open Database"}, "ground_state": {"method": "r²SCAN", "program": "dft", "energy_above_hull_meV_per_atom": 0, "magnetic_order": "none"}, "notes_on_the_results": {"notes": ["The conductivity isn't settled, since at 600 K the calculated widths of its phonons are on average 9.6% of their frequencies, and we trust this perturbation theory only up to 8%. Without four-phonon scattering, whose calculated rates are unsure once they are so high, the mean width would be 5.9%. The fitted force constants give no imaginary phonon.", "The solution itself came to 1.82 W/(m K), as a mean over directions. That and the figures below may be far off, and count as no values. In our tests, crystals that were too anharmonic mostly came out at 0.4 to 0.9 times their measured conductivities, but CuI at 4 times. The force constants were fitted to the forces in 58 randomly displaced supercells, with Born charges found by perturbation theory with r²SCAN.", "By direction, the solution came to 2.33 W/(m K) along a, 2.44 along b and 0.68 along c.", "The heat capacity is 2.86 MJ/(m³ K). In displacements as large as classical thermal motion's, the cubic forces are 23% of the harmonic ones. The strongest bonds set that figure, which says little of a loosely held atom. Over all the modes, most of which carry little heat, the phonons' widths are on average 9.6% of their frequencies, and would be 5.9% without four-phonon scattering. Four-phonon collisions make 27% of the scattering of those that carry the heat.", "Half of the heat is carried by phonons below 325 cm⁻¹, and nine tenths below 528, in a spectrum that reaches 787. Half is carried by free paths of over 1.0 nm, in modes that hold 11% of the heat capacity. Half is carried by phonons that are faster than 2.7 km/s, and half by those that live longer than 0.38 ps. These medians follow whichever modes still carry the heat, so more scattering can raise them. Those figures are of the mean over directions. In the worst one, half of the heat is carried by modes that hold 1.9% of the heat capacity, and the carriers' velocities have a median component that way of 1.7 km/s, and their lifetimes a median of 0.44 ps. In the best, those are 5.5%, 2.4 km/s and 0.38 ps.", "By frequency, in steps of 100 cm⁻¹ from zero, the shares of the heat are 19, 14, 12, 28, 12, 9 and 3%, with 3% above 700. By branch, counted from the lowest at each wavevector, the first 6 carry 4, 4, 2, 2, 1 and 1%, and the other 66 together 86%.", "These are the 8 modes with the largest shares of the heat on this mesh of 343 wavevectors, each with its number of equivalent wavevectors, its frequency, speed and lifetime, and their joint share: branch 2 at q = (0, 1/7, 0), ×2, 20 cm⁻¹, 2.9 km/s, 11 ps, 1.0%; branch 2 at q = (1/7, 0, 0), ×2, 20 cm⁻¹, 2.9 km/s, 11 ps, 1.0%; branch 1 at q = (1/7, 1/7, 1/7), ×8, 34 cm⁻¹, 2.5 km/s, 2.5 ps, 0.6%; branch 1 at q = (0, 1/7, 1/7), ×4, 28 cm⁻¹, 2.7 km/s, 2.9 ps, 0.4%; branch 2 at q = (0, 1/7, 1/7), ×4, 31 cm⁻¹, 2.8 km/s, 2.5 ps, 0.4%; branch 1 at q = (1/7, 0, 1/7), ×4, 28 cm⁻¹, 2.7 km/s, 2.8 ps, 0.4%; branch 51 at q = (0, 1/7, 1/7), ×4, 378 cm⁻¹, 8.3 km/s, 0.44 ps, 0.4%; branch 49 at q = (1/7, 3/7, 3/7), ×8, 391 cm⁻¹, 6.2 km/s, 0.39 ps, 0.4%. The modes nearest Γ also stand for the longer waves that the mesh misses, so their shares, and those of the lowest frequencies, depend on the mesh. The four-phonon rates are sampled at random, so the lifetime and share of a mode that is scattered mostly that way can be far off.", "It would be 34% higher without four-phonon scattering, the same with one isotope of each element, and 2% lower by relaxation times, which treat every collision as resisting the flow. Tunnelling between modes gives 36% of it, or 0.66 W/(m K), which is left out of the shares of the heat above. In grains of 100 nm, whose walls scatter every phonon, it is 1.79 W/(m K), or 98% as much. That includes 0.66 W/(m K) of tunnelling, which was calculated again with the walls' scattering added to the modes' widths. Of the heat in those grains, tunnelling aside, half is carried below 328 cm⁻¹ and nine tenths below 529, and the lowest three branches carry 9%. With tunnelling, the conductivity within such a grain is 2.30 W/(m K) along a, 2.40 along b and 0.67 along c. Tunnelling isn't calculated again for the mean values without four-phonon scattering and with one isotope of each element, but is held at 0.66 W/(m K).", "By the fitted force constants, the lowest optical mode at Γ is 30 cm⁻¹, with 56% of its kinetic energy on Rb (51% on Rb1) and 44% on F (24% on F3 and 16% on F2); and the lowest mode of the waves that double the cell, at q = (1/2, 0, 0), is 40 cm⁻¹, with 57% of its kinetic energy on Rb (36% on Rb1 and 22% on Rb2) and 43% on F (24% on F3 and 19% on F2). Under 40 cm⁻¹ the fit can be off by tens of cm⁻¹, and can hide a weak instability. A mode can be low because its atoms are heavy, so these shares needn't show which atom is held most loosely.", "At 600 K its phonons are strongly damped. Heat then also shifts their frequencies, which is left out, and can change the value by a third or more.", "A separate calculation of its harmonic spectrum, by frozen waves, found no imaginary mode at its own wavevectors."]}, "run_times": {"this_property": ["Drawing of randomly displaced supercells: 4 s on 4 vCPUs (AMD EPYC).", "r²SCAN single point, 21 runs: from 12 s (72 atoms, 4 k-points) to 2.0 min (120 atoms, 4 k-points) on 4 vCPUs, summing to 13 min.", "r²SCAN single point, 38 runs: from 6 s (96 atoms, 2 k-points) to 39 s (96 atoms, 4 k-points) on 16 vCPUs, summing to 9.2 min.", "r²SCAN single point, 3 runs (120 atoms, 4 k-points): 3 s each on one H100 GPU, summing to 9 s.", "r²SCAN DFPT permittivity and Born charges with their ground state (24 atoms, 36 k-points, further k-points of its own for the field's response): 4 s on one H100 GPU.", "phono3py and FourPhonon, phonon Boltzmann transport with three-phonon scattering and randomly sampled four-phonon processes, after a fit of force constants to given forces (24 atoms, 343 three-phonon q-points): 6.1 min on 16 vCPUs (AMD EPYC).", "Together these used 4.9 vCPU-hours and 13 s of an H100."]}}